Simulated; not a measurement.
{"formula": "La4SbPTe2", "space_group": "P2/m", "property": "electric field gradients and quadrupole couplings", "method": {"name": "r²SCAN+rVV10", "program": "dft", "known_error": "In our tests on 74 crystals, 83 quadrupole couplings of various elements lay typically 10% from the measured ones, and within 25% four times in five, though small ones can be far off."}, "notes": ["The gradients are for atoms at rest. Vzz is the tensor's principal value of largest size. A coupling is the size of eQVzz/h, for the isotope's tabulated quadrupole moment Q (Stone, IAEA, INDC(NDS)-0833, 2021). A site's number counts its element's sites in the structure's order.", "Spin–orbit coupling is left out, which can move the gradients at and beside Sb and Te. In our tests it moved some heavy elements' by next to nothing, and Bi's in Bi₂Se₃ by over half."], "caution": "Some of these results are doubtful; see the notes after them.", "structure": {"cell": {"a": 7.797, "b": 4.474, "c": 7.88, "beta": 109.15}, "sites": [["La", "2m", 0.2712, 0, 0.7759], ["La", "2n", 0.258, 0.5, 0.2324], ["Sb", "1a", 0, 0, 0], ["P", "1e", 0.5, 0.5, 0], ["Te", "1f", 0, 0.5, 0.5], ["Te", "1g", 0.5, 0, 0.5]], "relaxed_in": "r²SCAN+rVV10", "starting_structure": "a calculated one from the Alexandria database"}, "values": {"sites": {"La1": {"Vzz_1e21_V_per_m2": -0.92, "asymmetry": 0.17, "isotope": "139La", "quadrupole_coupling_size_MHz": 4.61, "highest_NQR_line_MHz": 0.984}, "La2": {"Vzz_1e21_V_per_m2": 1.31, "asymmetry": 0.64, "isotope": "139La", "quadrupole_coupling_size_MHz": 6.5, "highest_NQR_line_MHz": 1.33}, "Sb": {"Vzz_1e21_V_per_m2": 1.5, "asymmetry": 0.12, "Vzz_axis": "at 56° to its shortest bond (to La)", "isotope": "121Sb", "quadrupole_coupling_size_MHz": 19.7, "highest_NQR_line_MHz": 5.91}, "P": {"Vzz_1e21_V_per_m2": 0.38, "asymmetry": 0.52}, "Te1": {"Vzz_1e21_V_per_m2": 1.7, "asymmetry": 0.35}, "Te2": {"Vzz_1e21_V_per_m2": -1.21, "asymmetry": 0.14}}}, "ground_state": {"method": "r²SCAN+rVV10", "program": "dft", "energy_above_hull_meV_per_atom": 22, "magnetic_order": "none"}, "notes_on_the_results": {"notes": ["By Löwdin's projections, Sb's p orbital along the axis of Vzz holds 1.30 electrons, and the two across it 1.28 each on average. These counts move charge from anions to cations, so they compare only between sites with like neighbours, and to about 0.03 electron. In our tests an imbalance of under 0.2 electron followed the gradient poorly.", "At La1, La2, P, Te1 and Te2, a coarser mesh of k-points may change the gradient by up to a quarter, or by 0.04 × 10²¹ V/m² where it is small."]}, "run_times": {"this_property": ["r²SCAN+rVV10 single point with electric field gradients, 2 runs (8 atoms): 23 s (686 k-points) and 47 s (1,458 k-points) on 16 vCPUs (AMD EPYC).", "r²SCAN+rVV10 single point (8 atoms, 336 k-points): 22 s on 16 vCPUs (AMD EPYC).", "Together these used 25 vCPU-minutes."]}}